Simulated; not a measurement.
{"series": "Monolayers with Cd as an adatom", "what_changes": "the host", "about": "These values are gathered from the members' own records, and the series may have further members that aren't given here. A pair of members is compared in the methods that have both. The methods disagree on it if two put it in opposite orders, each by more than any stated margin, and it's otherwise too close to tell if one is within that margin. Signs are counted likewise. A percentage is null where the mean size is within the margin. Agreement between methods doesn't show that they're right.", "quantities": [{"quantity": "the neutral defect's formation energy, with every element from its own phase, in eV", "methods_and_checks": ["Plane-wave DFT, of single defects or pairs in free-standing monolayers, in cells of 72 to 252 sites at Γ, with no spin–orbit coupling. Each charge's lowest shape and spin was searched for, and charged cells are corrected to a lone defect. HSE06, r²SCAN+rVV10 and rev-vdW-DF2 are relaxed on their own lattices. The screened hybrid, whose exact exchange follows the sheet's screening, is a single point on HSE06's structure. X_Y is X on a site of Y, v a vacancy, ad an adatom and i an interstitial. The levels missed their lab check, by about 15% of the gap against 12 that were measured on substrates, and ordered those no better than chance. HSE06's type of doping was right in 24 of 26 cases. No formation energy was checked against a measurement."], "members": [{"member": "Cd_ad in WS₂", "note": "At the charge 0, r²SCAN+rVV10 has another shape or spin than HSE06, and rev-vdW-DF2 starts from that.", "HSE06": 0.84, "r²SCAN+rVV10": 1.11, "rev-vdW-DF2": 0.67}, {"member": "Cd_ad in WSe₂", "note": "At the charge 0, r²SCAN+rVV10 has another shape or spin than HSE06, and rev-vdW-DF2 starts from that.", "HSE06": 0.84, "r²SCAN+rVV10": 1.1, "rev-vdW-DF2": 0.67}, {"member": "Cd_ad in MoSe₂", "note": "At the charge 0, r²SCAN+rVV10 has another shape or spin than HSE06, and rev-vdW-DF2 starts from that.", "HSE06": 0.83, "r²SCAN+rVV10": 1.08, "rev-vdW-DF2": 0.66}, {"member": "Cd_ad in MoTe₂", "note": "At the charge 0, r²SCAN+rVV10 has another shape or spin than HSE06, and rev-vdW-DF2 starts from that.", "HSE06": 0.82, "r²SCAN+rVV10": 1.08, "rev-vdW-DF2": 0.67}, {"member": "Cd_ad in h-BN", "note": "At the charge 0, r²SCAN+rVV10 has another shape or spin than HSE06, and rev-vdW-DF2 starts from that.", "HSE06": 0.85, "r²SCAN+rVV10": 1.16, "rev-vdW-DF2": 0.71}], "agreement": {"margin": 0.1, "all methods": {"on_each_member's_sign": {"agree": 5, "disagree": 0}, "on_each_pair's_order": {"agree": 0, "disagree": 0, "too_close_to_tell": 10}}, "r²SCAN+rVV10 against HSE06": {"on_each_member's_sign": {"agree": 5, "disagree": 0}, "on_each_pair's_order": {"agree": 0, "disagree": 0, "too_close_to_tell": 10}, "mean_difference": 0.27, "mean_absolute_difference_as_percent_of_the_mean_size": 32.3, "mean_absolute_difference_in_changes_between_members_as_percent_of_their_mean_size": null}, "rev-vdW-DF2 against HSE06": {"on_each_member's_sign": {"agree": 5, "disagree": 0}, "on_each_pair's_order": {"agree": 0, "disagree": 0, "too_close_to_tell": 10}, "mean_difference": -0.16, "mean_absolute_difference_as_percent_of_the_mean_size": 19.1, "mean_absolute_difference_in_changes_between_members_as_percent_of_their_mean_size": null}}}, {"quantity": "the (+1/0) level, in eV above the middle of each method's own gap", "methods_and_checks": ["Plane-wave DFT, of single defects or pairs in free-standing monolayers, in cells of 72 to 252 sites at Γ, with no spin–orbit coupling. Each charge's lowest shape and spin was searched for, and charged cells are corrected to a lone defect. HSE06, r²SCAN+rVV10 and rev-vdW-DF2 are relaxed on their own lattices. The screened hybrid, whose exact exchange follows the sheet's screening, is a single point on HSE06's structure. X_Y is X on a site of Y, v a vacancy, ad an adatom and i an interstitial. The levels missed their lab check, by about 15% of the gap against 12 that were measured on substrates, and ordered those no better than chance. HSE06's type of doping was right in 24 of 26 cases. No formation energy was checked against a measurement."], "members": [{"member": "Cd_ad in WS₂", "note": "HSE06's gap is 2.36 eV. At the charge 0, r²SCAN+rVV10 has another shape or spin than HSE06, and rev-vdW-DF2 starts from that.", "HSE06": -1.22, "screened hybrid": -1.06, "r²SCAN+rVV10": -0.99, "rev-vdW-DF2": -1.24}, {"member": "Cd_ad in WSe₂", "note": "HSE06's gap is 2.08 eV. At the charge 0, r²SCAN+rVV10 has another shape or spin than HSE06, and rev-vdW-DF2 starts from that. At the charge +1 the carrier is lower when spread over the cell in HSE06, where a higher state that holds it is counted.", "HSE06": -1.43, "screened hybrid": -1.29, "r²SCAN+rVV10": -1.2}, {"member": "Cd_ad in MoSe₂", "note": "HSE06's gap is 1.98 eV. At the charge 0, r²SCAN+rVV10 has another shape or spin than HSE06, and rev-vdW-DF2 starts from that.", "HSE06": -1.12, "screened hybrid": -0.98, "r²SCAN+rVV10": -0.9, "rev-vdW-DF2": -1.09}, {"member": "Cd_ad in MoTe₂", "note": "HSE06's gap is 1.57 eV. At the charge 0, r²SCAN+rVV10 has another shape or spin than HSE06, and rev-vdW-DF2 starts from that. At the charge +1 the carrier is lower when spread over the cell in HSE06, where a higher state that holds it is counted.", "HSE06": -1.04, "screened hybrid": -0.94, "r²SCAN+rVV10": -0.85}, {"member": "Cd_ad in h-BN", "note": "HSE06's gap is 5.67 eV. At the charge 0, r²SCAN+rVV10 has another shape or spin than HSE06, and rev-vdW-DF2 starts from that.", "HSE06": -3.17, "screened hybrid": -2.82, "r²SCAN+rVV10": -3.23}], "agreement": {"margin": 0.1, "all methods": {"on_each_member's_sign": {"agree": 5, "disagree": 0}, "on_each_pair's_order": {"agree": 8, "disagree": 0, "too_close_to_tell": 2}}, "screened hybrid against HSE06": {"on_each_member's_sign": {"agree": 5, "disagree": 0}, "on_each_pair's_order": {"agree": 8, "disagree": 0, "too_close_to_tell": 2}, "mean_difference": 0.178, "mean_absolute_difference_as_percent_of_the_mean_size": 11.2, "mean_absolute_difference_in_changes_between_members_as_percent_of_their_mean_size": 11.4}, "r²SCAN+rVV10 against HSE06": {"on_each_member's_sign": {"agree": 5, "disagree": 0}, "on_each_pair's_order": {"agree": 8, "disagree": 0, "too_close_to_tell": 2}, "mean_difference": 0.162, "mean_absolute_difference_as_percent_of_the_mean_size": 11.7, "mean_absolute_difference_in_changes_between_members_as_percent_of_their_mean_size": 13.6}, "rev-vdW-DF2 against HSE06": {"on_each_member's_sign": {"agree": 2, "disagree": 0}, "on_each_pair's_order": {"agree": 0, "disagree": 0, "too_close_to_tell": 1}, "mean_difference": 0.005, "mean_absolute_difference_as_percent_of_the_mean_size": 2.1, "mean_absolute_difference_in_changes_between_members_as_percent_of_their_mean_size": null}}}]}